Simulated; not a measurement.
{"formula": "Fr2Pb3O6", "space_group": "C2/m", "property": "relaxed structure and formation energy", "method": {"name": "r²SCAN", "program": "dft", "known_error": "On oxides and halides in our tests, it missed measured formation enthalpies by 0.07 eV per atom and volumes by 1% on average."}, "notes": ["A learned potential took the relaxation's first steps, and DFT finished it. No distortion of lower symmetry was looked for, except any that an order of spins or orbitals brings, so the crystal may be unstable against one.", "The values with spin–orbit coupling rest on a further run, with no atom moved. All the others leave it out. In our tests on four compounds of Pb, formation energies lay 0.12 eV per atom below measured enthalpies on average without the coupling, and 0.03 below with it.", "The hull is built from a list of measured and predicted phases of these elements, in the same method. Most of those were relaxed by a learned potential and then loosely by DFT, which in a few left the potential's cell as it was.", "A label such as Pb1 counts that element's sites, in the structure's order.", "The formation energy is relative to bcc Fr (a calculated form, as the solid has never been made), fcc Pb and O₂ molecules.", "Our list of phases has no other structure of this formula, so none was compared.", "Nearly all the compounds of Fr from which the hull is built are copies of like elements' compounds, so a missing competing phase is likelier than usual.", "Francium has no stable isotope, so this crystal is radioactive.", "The gap in r²SCAN is typically 20 to 30% too narrow, by our tests."], "structure": {"cell": {"a": 6.074, "b": 10.626, "c": 7.355, "beta": 104.15}, "sites": [["Fr", "4g", 0, 0.1645, 0], ["Pb", "2c", 0, 0, 0.5], ["Pb", "4h", 0, 0.3351, 0.5], ["O", "4i", 0.3218, 0, 0.337], ["O", "8j", 0.23, 0.1871, 0.6614]], "relaxed_in": "r²SCAN", "before_relaxation": {"source": "a guess, made by putting other elements into another crystal's structure, with its cell estimated from like compounds, by learned potentials and a fit to DFT's volumes", "space_group": "C2/m", "cell": {"a": 6.127, "b": 10.694, "c": 7.365, "beta": 104.71}, "sites": [["Fr", "4g", 0, 0.1641, 0], ["Pb", "2c", 0, 0, 0.5], ["Pb", "4h", 0, 0.3351, 0.5], ["O", "4i", 0.3219, 0, 0.3324], ["O", "8j", 0.2335, 0.1895, 0.6664]]}}, "values": {"formation_energy_eV_per_atom": -1.135, "energy_above_hull_meV_per_atom": 79, "band_gap_eV": 1.22, "gap_is_direct": false, "least_direct_gap_eV": 1.41, "density_g_per_cm3": 8.4, "volume_Å3_per_atom": 20.92, "magnetic_order": "none", "formation_energy_with_spin_orbit_eV_per_atom": -1.066, "band_gap_with_spin_orbit_eV": 1.22, "least_direct_gap_with_spin_orbit_eV": 1.41, "dimensions_of_bonding": 3, "is_polar": false, "nearest_neighbours_Å": {"Pb–O": 2.24, "Fr–O": 3.06}, "neighbours": {"Fr": "6 O (2 at 3.06, 2 at 3.15 and 2 at 3.26 Å)", "Pb1": "6 O (2 at 2.53 and 4 at 2.55 Å) [PbO₆ octahedron, angles 78 to 102°]", "Pb2": "6 O (2 at 2.24, 2 at 2.25 and 2 at 2.26 Å) [PbO₆ octahedron, angles 77 to 97°]", "O1": "3 Pb (2 at 2.25 and 1 at 2.53 Å, the nearest two 103° apart) and 2 Fr at 3.26 Å", "O2": "3 Pb (1 at 2.24, 1 at 2.26 and 1 at 2.55 Å, the nearest two 103° apart) and 2 Fr at 3.06 and 3.15 Å"}, "shortest_distances_of_other_pairs_Å": {"Fr–Fr": 3.5, "Pb–Pb": 3.5}, "lowest_mixture_of_other_formulas": [{"formula": "Fr2PbO3", "space_group": "Cmcm", "share_of_atoms": 0.496, "formation_energy_eV_per_atom": -1.288, "structure_is_by_analogy": true}, {"formula": "Pb3O4", "space_group": "P4_2/mbc", "share_of_atoms": 0.289, "formation_energy_eV_per_atom": -1.166, "structure_is_from": "the Materials Project"}, {"formula": "FrPb4O8", "space_group": "C2/m", "share_of_atoms": 0.215, "formation_energy_eV_per_atom": -1.109, "structure_is_by_analogy": true}], "energy_above_that_mixture_meV_per_atom": 79}, "notes_on_the_results": {"notes": ["Through its 6 O, each Pb shares edges with 6 Pb. That count leaves out Fr.", "The relaxed crystal is itself among the listed phases, one built by analogy with a form of Cs₂Pb₃O₆.", "No moments survive from a start with parallel spins.", "The band gap is indirect, from the zone-boundary point k = (0.5, 0.5, 0) to a point near k = (0, 0.29, 0). The least direct gap lies at a point near k = (0.29, 0, 0.18). Here k is in the reciprocal axes of the conventional cell."]}, "run_times": {"relaxation_and_ground_state": ["The learned potential PET-MAD, first guess at the structure, which DFT may not use (11 atoms): 11 s on 4 vCPUs (AMD EPYC).", "r²SCAN single point, 3 runs (11 atoms): from 9 s (30 k-points) to 43 s (45 k-points, spin-polarised) on 4 vCPUs (Intel Xeon), summing to 85 s.", "r²SCAN relaxation (11 atoms, 45 k-points, 8 steps): 68 s on 4 vCPUs (Intel Xeon).", "r²SCAN single point with band energies (11 atoms, 45 k-points, bands at 109 k-points): 10 s on 16 vCPUs (Intel Xeon).", "r²SCAN single point with band energies, 2 runs (11 atoms, 45 k-points): 8 s (bands at 17 k-points) and 21 s (bands at 55 k-points) on 4 vCPUs.", "r²SCAN+SOC single point with band energies (11 atoms, 30 k-points, bands at 14 k-points): 19 s on 16 vCPUs (AMD EPYC).", "Together these used 21 vCPU-minutes."]}}